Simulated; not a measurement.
{"formula": "Mg2Al2Se3S2", "space_group": "P-3m1", "property": "phonon spectrum", "method": {"name": "harmonic phonons by finite displacements in r²SCAN+rVV10", "program": "The DFT code for the forces and phonopy 4.13 for the interpolation, with our own scripts for the force constants and sums", "known_error": "In our tests of r²SCAN on insulators without moments, the highest optical frequency at Γ, without any longitudinal shift, was typically 1.3% from the measured one (91 crystals) and the entropy at 298 K 1.2% (62), with nine in ten within about 6 and 4%, but one soft polar mode was 30% too low."}, "notes": ["The force constants are from frozen waves at 4 distinct wavevectors, on a superlattice that is at least 7 Å across.", "The LO–TO splitting is from Born charges and ε∞ found by perturbation theory with r²SCAN.", "The optical frequencies at Γ are without the shift of the longitudinal modes.", "The sums over the modes are given whether or not the crystal survives to each temperature, and leave out anharmonicity and thermal expansion.", "An instability between the calculated wavevectors could be missed, as could a weak one to a uniform strain.", "The Debye temperature is that of a Debye spectrum with the same mean frequency, and can lie far from the usual one, which rests on the sound waves.", "The dispersion's lines are in the reciprocal axes of the conventional cell, and run from Γ up to the wave that doubles the primitive cell. A point with * is interpolated, which is least sure for the lowest branches, and can make a real mode imaginary. At ζ = 0 the longitudinal modes have their shift for that direction. On a superlattice under 10 Å across, a low mode with * can be off by half or more, as one was in our test of HfVGe.", "The remaining notes are on the crystal's structure and ground state.", "The gap in r²SCAN+rVV10 is typically 20 to 30% too narrow, by our tests."], "caution": "Some of these results are doubtful; see the notes after them.", "values": {"has_imaginary_modes": false, "highest_frequency_cm-1": 578, "optical_frequencies_at_gamma_cm-1": [40, 40, 54, 54, 83, 104, 104, 128, 128, 135, 239, 240, 250, 250, 252, 252, 296, 296, 296, 296, 321, 350, 545, 577], "highest_longitudinal_frequency_at_gamma_cm-1": 578, "frequencies_at_zone_boundary_cm-1": {"A": [15, 15, 30, 34, 34, 56, 56, 73, 104, 104, 128, 128, 137, 239, 250, 250, 250, 252, 252, 296, 296, 296, 296, 343, 350, 578, 578], "L": [93, 100, 101, 104, 110, 112, 130, 139, 140, 140, 147, 170, 200, 218, 240, 259, 261, 263, 264, 281, 282, 293, 326, 361, 371, 505, 510], "M": [94, 99, 102, 103, 110, 111, 130, 140, 140, 141, 148, 170, 200, 217, 241, 259, 261, 263, 264, 281, 282, 292, 326, 363, 369, 506, 509]}, "dispersion_cm-1": {"(ζ, 0, 0)": {"ζ = 0": [0, 0, 0, 40, 40, 54, 55, 83, 104, 104, 128, 131, 135, 239, 240, 250, 252, 252, 266, 296, 296, 296, 321, 350, 375, 545, 577], "ζ = 1/4*": [65, 66, 74, 74, 86, 97, 111, 121, 129, 137, 140, 166, 189, 219, 226, 250, 257, 259, 288, 288, 290, 291, 319, 356, 369, 526, 532], "ζ = 1/2": [94, 99, 102, 103, 110, 111, 130, 140, 140, 141, 148, 170, 200, 217, 241, 259, 261, 263, 264, 281, 282, 292, 326, 363, 369, 506, 509]}, "(ζ, ζ, 0)": {"ζ = 0": [0, 0, 0, 40, 40, 54, 55, 83, 104, 104, 128, 131, 135, 239, 240, 250, 252, 252, 266, 296, 296, 296, 321, 350, 375, 545, 577], "ζ = 1/3*": [97, 97, 110, 110, 125, 125, 130, 149, 157, 174, 178, 178, 193, 219, 219, 250, 250, 274, 288, 288, 292, 325, 326, 326, 328, 501, 501], "ζ = 1/2": [94, 99, 102, 103, 110, 111, 130, 140, 140, 141, 148, 170, 200, 217, 241, 259, 261, 263, 264, 281, 282, 292, 326, 363, 369, 506, 509]}, "(0, 0, ζ)": {"ζ = 0": [0, 0, 0, 40, 40, 54, 54, 83, 104, 104, 128, 128, 135, 239, 250, 250, 250, 252, 252, 296, 296, 296, 296, 343, 350, 577, 578], "ζ = 1/4*": [10, 10, 20, 37, 37, 56, 56, 78, 104, 104, 128, 128, 136, 239, 250, 250, 250, 252, 252, 296, 296, 296, 296, 343, 350, 577, 578], "ζ = 1/2": [15, 15, 30, 34, 34, 56, 56, 73, 104, 104, 128, 128, 137, 239, 250, 250, 250, 252, 252, 296, 296, 296, 296, 343, 350, 578, 578]}}, "density_of_states": {"bin_width_cm-1": 40, "percent_of_modes": [1, 5, 18, 17, 8, 7, 14, 14, 6, 3, 0, 0, 5, 2, 0]}, "mean_frequency_cm-1": 223, "mean_frequency_by_element_cm-1": {"Mg": 226, "Al": 318, "Se": 144, "S": 243}, "debye_temperature_of_the_mean_frequency_K": 428, "widest_gap_cm-1": 126, "branch_groups": [{"branches": 13, "range_cm-1": [0, 200], "kinetic_energy_percent": {"Se": 56, "S": 20, "Mg": 16}}, {"branches": 12, "range_cm-1": [213, 375], "kinetic_energy_percent": {"Mg": 33, "Al": 31, "S": 22, "Se": 14}}, {"branches": 2, "range_cm-1": [501, 578], "kinetic_energy_percent": {"Al": 59, "S": 40}}], "zero_point_energy_meV_per_atom": 41.5, "vibrational_free_energy_meV_per_atom": {"50 K": 41, "100 K": 38, "200 K": 23, "298 K": -2, "600 K": -119, "1000 K": -332}, "vibrational_entropy_J_per_K_mol_atoms": {"50 K": 2.4, "100 K": 8.6, "200 K": 20.0, "298 K": 28.4, "600 K": 44.8, "1000 K": 57.3}, "isochoric_heat_capacity_J_per_K_mol_atoms": {"50 K": 5.3, "100 K": 12.7, "200 K": 19.8, "298 K": 22.2, "600 K": 24.2, "1000 K": 24.7}, "isochoric_specific_heat_at_298_K_J_per_g_K": 0.496, "mean_on_site_force_constant_N_per_m": {"Mg": 81, "Al": 188, "Se": 120, "S": 143}, "rms_displacement_along_one_axis_at_298_K_Å": {"Mg": 0.11, "Al": 0.1, "Se": 0.097, "S": 0.104}, "rms_displacement_along_one_axis_at_0_K_Å": {"Mg": 0.06, "Al": 0.052, "Se": 0.043, "S": 0.054}, "rms_displacement_by_axis_at_298_K_Å": {"Mg": {"c": 0.114, "perpendicular to c": 0.107}, "Al": {"c": 0.104, "perpendicular to c": 0.098}, "Se": {"c": 0.102, "perpendicular to c": 0.094}, "S": {"c": 0.099, "perpendicular to c": 0.106}}}, "structure": {"cell": {"a": 3.814, "c": 15.684}, "sites": [["Mg", "2d", "1/3", "2/3", 0.1021], ["Al", "2d", "1/3", "2/3", 0.6762], ["Se", "1a", 0, 0, 0], ["Se", "2d", "1/3", "2/3", 0.3925], ["S", "2d", "1/3", "2/3", 0.8142]], "relaxed_in": "r²SCAN+rVV10", "starting_structure": "a calculated one, made by putting other elements into a structure from the Materials Project or the Crystallography Open Database and relaxing it with the learned potential PET-OMat"}, "ground_state": {"method": "r²SCAN+rVV10", "program": "dft", "energy_above_hull_meV_per_atom": 1, "magnetic_order": "none"}, "notes_on_the_results": {"notes": ["The zone's boundary is listed only where a wave doubles the cell. The softest mode there has 57% of its kinetic energy on Se, 18% on S, 14% on Mg and 12% on Al, and moves the atoms mostly perpendicular to c.", "The displacements are rough, since they rest on long waves that slide layers, chains or molecules past one another."]}, "run_times": {"this_property": ["r²SCAN+rVV10 single point (9 atoms, 128 k-points): 10 s on 4 vCPUs (AMD EPYC).", "r²SCAN+rVV10 single point, 36 runs: from 8 s (9 atoms, 128 k-points) to 17 s (18 atoms, 64 k-points) on 16 vCPUs (AMD EPYC), summing to 7.6 min.", "r²SCAN DFPT permittivity and Born charges with their ground state (9 atoms, 98 k-points, further k-points of its own for the field's response): 47 s on 4 vCPUs (Intel Xeon 6975P-C).", "phonopy, phonon spectrum and thermal properties from given force constants (9 atoms): 2 s on 4 vCPUs (AMD EPYC).", "phonopy, phonon density of states from given force constants (9 atoms): 2 s on 4 vCPUs (Intel Xeon).", "phonopy, phonon dispersion from given force constants (9 atoms): 2 s on 4 vCPUs (AMD EPYC).", "Together these used 2.1 vCPU-hours."]}}